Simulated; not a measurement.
{"series": "Wet etching of Si(OSiH₃)₂(OH)–NHSiH₃, with 3 further water molecules", "what_changes": "the etchant", "about": "These values are gathered from the members' own records, and the series may have further members that aren't given here. A pair of members is compared in the methods that have both. The methods disagree on it if two put it in opposite orders, each by more than any stated margin, and it's otherwise too close to tell if one is within that margin. Signs are counted likewise. A percentage is null where the mean size is within the margin. Agreement between methods doesn't show that they're right.", "quantities": [{"quantity": "the free-energy barrier at 25 °C, in kJ/mol, as the largest rise from the separate reactants, their complex or an intermediate", "methods_and_checks": ["Each cluster is a free molecule, whose name gives the bond that breaks after a dash, or as atoms 1 and 2 of its SMILES, and one step's rate isn't a film's etch rate. The functionals' values are def2-TZVPD single points by PySCF 2.15.1, in SMD water unless another continuum is named, on B3LYP-D4's structures, which a learned potential proposed, and with B3LYP-D4's vibrations. Any CCSD(T) is Psi4 1.11's DLPNO, with MP2's correction to the basis limit and ωB97M-V's solvation. The separate reactants are the cluster alone, and the etchant with its waters, each at 1 mol/L but for water, which is pure. Every method's barrier is along the path whose top is the lowest found by ωB97M-V, though it may start from a minimum beside that path, and every method's highest free energy is on that same path, which needn't be the lowest by the other methods. These calculations missed their check against measurements. ωB97M-V's barriers are 13 kJ/mol (17%) off on average for molecules in water, and order 49 of 53 clearly different pairs rightly, but its differences are about as far off as the measured ones are large. Against films' etch rates it's 27 kJ/mol (30%) off for Si, Ge and their compounds, and 44 (54%) too low for metals' oxides. It orders only 24 of 35 clear pairs of films rightly, and wrongly makes nitride faster than silica in dilute HF, and Ge slower than Si in H₂O₂.", {"for": ["OH⁻", "H₃O⁺ (hydrolysis)", "water, helped by H₃PO₄"], "about": "Water's own path also runs in such a bath, so a barrier above water's doesn't mean that this etchant slows the step."}, {"for": ["HF with H₃O⁺"], "about": "The etchant's parts start together, and the cost of bringing them together from a dilute bath is left out."}], "members": [{"member": "water", "note": "Associative.", "ωB97M-V": 83.1, "PBE0-D3(BJ)": 76.5, "r²SCAN-D4": 67.8, "LC-ωPBE-D3(BJ)": 81.2, "ωB97M-V in C-PCM": 92.1}, {"member": "OH⁻", "note": "Associative.", "ωB97M-V": 46.8, "PBE0-D3(BJ)": 50.6, "r²SCAN-D4": 44.2, "LC-ωPBE-D3(BJ)": 48.0, "ωB97M-V in C-PCM": 43.6}, {"member": "H₃O⁺ (hydrolysis)", "note": "Associative.", "ωB97M-V": 47.6, "PBE0-D3(BJ)": 53.6, "r²SCAN-D4": 49.7, "LC-ωPBE-D3(BJ)": 52.3, "ωB97M-V in C-PCM": 43.8}, {"member": "HF", "note": "Associative.", "ωB97M-V": 54.0, "PBE0-D3(BJ)": 56.9, "r²SCAN-D4": 47.9, "LC-ωPBE-D3(BJ)": 56.2, "ωB97M-V in C-PCM": 61.0}, {"member": "F⁻", "note": "Associative.", "ωB97M-V": 66.0, "PBE0-D3(BJ)": 64.3, "r²SCAN-D4": 50.1, "LC-ωPBE-D3(BJ)": 71.3, "ωB97M-V in C-PCM": 61.3}, {"member": "HF₂⁻", "note": "Associative. Its record lists a doubt.", "ωB97M-V": 65.1, "PBE0-D3(BJ)": 70.8, "r²SCAN-D4": 56.0, "LC-ωPBE-D3(BJ)": 74.0, "ωB97M-V in C-PCM": 69.2}, {"member": "HF with H₃O⁺", "note": "Associative. Its zero leaves out the coming together of HF and H₃O⁺ from a dilute bath, whose free energy is +21 kJ/mol by ωB97M-V at 1 mol/L, from three waters round each.", "ωB97M-V": 27.4, "PBE0-D3(BJ)": 35.0, "r²SCAN-D4": 29.6, "LC-ωPBE-D3(BJ)": 32.1, "ωB97M-V in C-PCM": 23.1}, {"member": "H₃PO₄", "note": "Associative.", "ωB97M-V": 39.7, "PBE0-D3(BJ)": 40.8, "r²SCAN-D4": 38.4, "LC-ωPBE-D3(BJ)": 37.6, "ωB97M-V in C-PCM": 42.8}, {"member": "water, helped by H₃PO₄", "note": "Associative.", "ωB97M-V": 58.1, "PBE0-D3(BJ)": 60.9, "r²SCAN-D4": 58.3, "LC-ωPBE-D3(BJ)": 56.4, "ωB97M-V in C-PCM": 63.2}], "agreement": {"margin": 4.0, "all methods": {"on_each_member's_sign": {"agree": 9, "disagree": 0}, "on_each_pair's_order": {"agree": 25, "disagree": 1, "too_close_to_tell": 10}}, "PBE0-D3(BJ) against ωB97M-V": {"on_each_member's_sign": {"agree": 9, "disagree": 0}, "on_each_pair's_order": {"agree": 31, "disagree": 0, "too_close_to_tell": 5}, "mean_difference": 2.4, "mean_absolute_difference_as_percent_of_the_mean_size": 7.8, "mean_absolute_difference_in_changes_between_members_as_percent_of_their_mean_size": 25.8}, "r²SCAN-D4 against ωB97M-V": {"on_each_member's_sign": {"agree": 9, "disagree": 0}, "on_each_pair's_order": {"agree": 28, "disagree": 1, "too_close_to_tell": 7}, "mean_difference": -5.09, "mean_absolute_difference_as_percent_of_the_mean_size": 11.2, "mean_absolute_difference_in_changes_between_members_as_percent_of_their_mean_size": 42.4}, "LC-ωPBE-D3(BJ) against ωB97M-V": {"on_each_member's_sign": {"agree": 9, "disagree": 0}, "on_each_pair's_order": {"agree": 32, "disagree": 0, "too_close_to_tell": 4}, "mean_difference": 2.37, "mean_absolute_difference_as_percent_of_the_mean_size": 6.7, "mean_absolute_difference_in_changes_between_members_as_percent_of_their_mean_size": 23.5}, "ωB97M-V in C-PCM against ωB97M-V": {"on_each_member's_sign": {"agree": 9, "disagree": 0}, "on_each_pair's_order": {"agree": 29, "disagree": 0, "too_close_to_tell": 7}, "mean_difference": 1.37, "mean_absolute_difference_as_percent_of_the_mean_size": 9.1, "mean_absolute_difference_in_changes_between_members_as_percent_of_their_mean_size": 32.6}}}, {"quantity": "the path's highest free energy above the separate reactants at 25 °C, in kJ/mol", "methods_and_checks": ["Each cluster is a free molecule, whose name gives the bond that breaks after a dash, or as atoms 1 and 2 of its SMILES, and one step's rate isn't a film's etch rate. The functionals' values are def2-TZVPD single points by PySCF 2.15.1, in SMD water unless another continuum is named, on B3LYP-D4's structures, which a learned potential proposed, and with B3LYP-D4's vibrations. Any CCSD(T) is Psi4 1.11's DLPNO, with MP2's correction to the basis limit and ωB97M-V's solvation. The separate reactants are the cluster alone, and the etchant with its waters, each at 1 mol/L but for water, which is pure. Every method's barrier is along the path whose top is the lowest found by ωB97M-V, though it may start from a minimum beside that path, and every method's highest free energy is on that same path, which needn't be the lowest by the other methods. These calculations missed their check against measurements. ωB97M-V's barriers are 13 kJ/mol (17%) off on average for molecules in water, and order 49 of 53 clearly different pairs rightly, but its differences are about as far off as the measured ones are large. Against films' etch rates it's 27 kJ/mol (30%) off for Si, Ge and their compounds, and 44 (54%) too low for metals' oxides. It orders only 24 of 35 clear pairs of films rightly, and wrongly makes nitride faster than silica in dilute HF, and Ge slower than Si in H₂O₂.", {"for": ["OH⁻", "H₃O⁺ (hydrolysis)", "water, helped by H₃PO₄"], "about": "Water's own path also runs in such a bath, so a barrier above water's doesn't mean that this etchant slows the step."}, {"for": ["HF with H₃O⁺"], "about": "The etchant's parts start together, and the cost of bringing them together from a dilute bath is left out."}], "members": [{"member": "water", "ωB97M-V": 83.1, "PBE0-D3(BJ)": 76.5, "r²SCAN-D4": 67.8, "LC-ωPBE-D3(BJ)": 81.2, "ωB97M-V in C-PCM": 92.1}, {"member": "OH⁻", "ωB97M-V": 38.3, "PBE0-D3(BJ)": 42.1, "r²SCAN-D4": 32.2, "LC-ωPBE-D3(BJ)": 43.9, "ωB97M-V in C-PCM": 34.8}, {"member": "H₃O⁺ (hydrolysis)", "ωB97M-V": 47.6, "PBE0-D3(BJ)": 53.6, "r²SCAN-D4": 49.7, "LC-ωPBE-D3(BJ)": 52.3, "ωB97M-V in C-PCM": 43.8}, {"member": "HF", "ωB97M-V": 54.0, "PBE0-D3(BJ)": 56.9, "r²SCAN-D4": 47.9, "LC-ωPBE-D3(BJ)": 56.2, "ωB97M-V in C-PCM": 61.0}, {"member": "F⁻", "ωB97M-V": 66.0, "PBE0-D3(BJ)": 64.3, "r²SCAN-D4": 50.1, "LC-ωPBE-D3(BJ)": 71.3, "ωB97M-V in C-PCM": 61.3}, {"member": "HF₂⁻", "ωB97M-V": 65.1, "PBE0-D3(BJ)": 70.8, "r²SCAN-D4": 56.0, "LC-ωPBE-D3(BJ)": 74.0, "ωB97M-V in C-PCM": 69.2}, {"member": "HF with H₃O⁺", "ωB97M-V": 27.4, "PBE0-D3(BJ)": 35.0, "r²SCAN-D4": 29.6, "LC-ωPBE-D3(BJ)": 32.1, "ωB97M-V in C-PCM": 23.1}, {"member": "H₃PO₄", "ωB97M-V": 39.7, "PBE0-D3(BJ)": 40.8, "r²SCAN-D4": 38.4, "LC-ωPBE-D3(BJ)": 37.6, "ωB97M-V in C-PCM": 42.8}, {"member": "water, helped by H₃PO₄", "ωB97M-V": 58.1, "PBE0-D3(BJ)": 60.9, "r²SCAN-D4": 58.3, "LC-ωPBE-D3(BJ)": 56.4, "ωB97M-V in C-PCM": 63.2}], "agreement": {"margin": 4.0, "all methods": {"on_each_member's_sign": {"agree": 9, "disagree": 0}, "on_each_pair's_order": {"agree": 26, "disagree": 2, "too_close_to_tell": 8}}, "PBE0-D3(BJ) against ωB97M-V": {"on_each_member's_sign": {"agree": 9, "disagree": 0}, "on_each_pair's_order": {"agree": 31, "disagree": 0, "too_close_to_tell": 5}, "mean_difference": 2.4, "mean_absolute_difference_as_percent_of_the_mean_size": 8.0, "mean_absolute_difference_in_changes_between_members_as_percent_of_their_mean_size": 24.5}, "r²SCAN-D4 against ωB97M-V": {"on_each_member's_sign": {"agree": 9, "disagree": 0}, "on_each_pair's_order": {"agree": 28, "disagree": 1, "too_close_to_tell": 7}, "mean_difference": -5.48, "mean_absolute_difference_as_percent_of_the_mean_size": 12.2, "mean_absolute_difference_in_changes_between_members_as_percent_of_their_mean_size": 40.3}, "LC-ωPBE-D3(BJ) against ωB97M-V": {"on_each_member's_sign": {"agree": 9, "disagree": 0}, "on_each_pair's_order": {"agree": 32, "disagree": 0, "too_close_to_tell": 4}, "mean_difference": 2.86, "mean_absolute_difference_as_percent_of_the_mean_size": 7.7, "mean_absolute_difference_in_changes_between_members_as_percent_of_their_mean_size": 22.6}, "ωB97M-V in C-PCM against ωB97M-V": {"on_each_member's_sign": {"agree": 9, "disagree": 0}, "on_each_pair's_order": {"agree": 30, "disagree": 0, "too_close_to_tell": 6}, "mean_difference": 1.33, "mean_absolute_difference_as_percent_of_the_mean_size": 9.3, "mean_absolute_difference_in_changes_between_members_as_percent_of_their_mean_size": 31.1}}}, {"quantity": "the free energy of the whole reaction with the neutral reagent, between separate molecules with no explicit water at 25 °C, in kJ/mol", "methods_and_checks": ["Each cluster is a free molecule, whose name gives the bond that breaks after a dash, or as atoms 1 and 2 of its SMILES, and one step's rate isn't a film's etch rate. The functionals' values are def2-TZVPD single points by PySCF 2.15.1, in SMD water unless another continuum is named, on B3LYP-D4's structures, which a learned potential proposed, and with B3LYP-D4's vibrations. Any CCSD(T) is Psi4 1.11's DLPNO, with MP2's correction to the basis limit and ωB97M-V's solvation. The separate reactants are the cluster alone, and the etchant with its waters, each at 1 mol/L but for water, which is pure.", "Against eight measured equilibria, ωB97M-V's net reactions are 28 kJ/mol (109%) too favourable for the four in which HF replaces a borate's OH, and 6 (47%) off on average for the rest.", {"for": ["HF"], "about": "Against the NBS tables (Wagman et al., J. Phys. Chem. Ref. Data 11, Suppl. 2, 1982), ωB97M-V in SMD hydrates a lone HF 14 kJ/mol (43%) too weakly, and a water 4 kJ/mol (16%) too strongly, which by itself makes the side with HF too high."}], "members": [{"member": "water", "ωB97M-V": -36.1, "PBE0-D3(BJ)": -32.4, "r²SCAN-D4": -39.0, "LC-ωPBE-D3(BJ)": -30.1, "CCSD(T)": -35.6, "ωB97M-V in C-PCM": -40.8}, {"member": "HF", "ωB97M-V": -66.9, "PBE0-D3(BJ)": -62.2, "r²SCAN-D4": -71.9, "LC-ωPBE-D3(BJ)": -60.1, "CCSD(T)": -67.8, "ωB97M-V in C-PCM": -69.2}, {"member": "H₃PO₄", "ωB97M-V": -32.0, "PBE0-D3(BJ)": -29.2, "r²SCAN-D4": -32.3, "LC-ωPBE-D3(BJ)": -30.9, "CCSD(T)": -31.7, "ωB97M-V in C-PCM": -32.8}], "agreement": {"margin": 4.0, "all methods": {"on_each_member's_sign": {"agree": 3, "disagree": 0}, "on_each_pair's_order": {"agree": 2, "disagree": 0, "too_close_to_tell": 1}}, "PBE0-D3(BJ) against ωB97M-V": {"on_each_member's_sign": {"agree": 3, "disagree": 0}, "on_each_pair's_order": {"agree": 2, "disagree": 0, "too_close_to_tell": 1}, "mean_difference": 3.73, "mean_absolute_difference_as_percent_of_the_mean_size": 8.3, "mean_absolute_difference_in_changes_between_members_as_percent_of_their_mean_size": 5.4}, "r²SCAN-D4 against ωB97M-V": {"on_each_member's_sign": {"agree": 3, "disagree": 0}, "on_each_pair's_order": {"agree": 3, "disagree": 0}, "mean_difference": -2.73, "mean_absolute_difference_as_percent_of_the_mean_size": 6.1, "mean_absolute_difference_in_changes_between_members_as_percent_of_their_mean_size": 13.5}, "LC-ωPBE-D3(BJ) against ωB97M-V": {"on_each_member's_sign": {"agree": 3, "disagree": 0}, "on_each_pair's_order": {"agree": 2, "disagree": 0, "too_close_to_tell": 1}, "mean_difference": 4.63, "mean_absolute_difference_as_percent_of_the_mean_size": 10.3, "mean_absolute_difference_in_changes_between_members_as_percent_of_their_mean_size": 16.3}, "CCSD(T) against ωB97M-V": {"on_each_member's_sign": {"agree": 3, "disagree": 0}, "on_each_pair's_order": {"agree": 2, "disagree": 0, "too_close_to_tell": 1}, "mean_difference": -0.0333, "mean_absolute_difference_as_percent_of_the_mean_size": 1.3, "mean_absolute_difference_in_changes_between_members_as_percent_of_their_mean_size": 4.0}, "ωB97M-V in C-PCM against ωB97M-V": {"on_each_member's_sign": {"agree": 3, "disagree": 0}, "on_each_pair's_order": {"agree": 3, "disagree": 0}, "mean_difference": -2.6, "mean_absolute_difference_as_percent_of_the_mean_size": 5.8, "mean_absolute_difference_in_changes_between_members_as_percent_of_their_mean_size": 11.2}}}]}